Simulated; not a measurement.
{"formula": "Pr5Si2O8(SeO3)3F", "space_group": "P-1", "property": "point defect", "of": {"defect": "Pr vacancy", "site": ["Pr", "2i", 0.3524, 0.4701, 0.2605]}, "method": {"name": "HSE06 supercell at one k-point, with the atoms held where r²SCAN left them after a search in PBEsol, and corrected for its size", "program": "VASP 6.6.1, with our DFT code for the band gap and the permittivities, and pydefect 0.10.1 for the correction", "known_error": "This sort of defect wasn't checked systematically, but donors' levels deeper than 0.1 eV were 0.3 eV from measured ones on average, and anion vacancies' 0.5 eV; it binds localised holes less deeply than our study in r²SCAN, by up to 2 eV in the widest gaps."}, "notes": ["Only the nearest neighbours are listed, so longer bonds may be left out.", "The remaining notes are on the crystal's structure and ground state.", "Pr is calculated as trivalent, with its 4f electrons held in the core, so their moment and levels are left out. Its PAW file is pslibrary's, regenerated with an added f projector that was set by agreement with VASP.", "Pr's filled 4f level can really lie above the anions' bands, and narrow the gap greatly.", "The gap in r²SCAN is usually too narrow, unless a real 4f level lies inside it."], "caution": "Some of these results are doubtful; see the notes after them.", "structure": {"cell": {"a": 7.059, "b": 9.865, "c": 12.927, "alpha": 70.55, "beta": 76.87, "gamma": 69.47}, "sites": [["Pr", "2i", 0.0951, 0.1365, 0.3961], ["Pr", "2i", 0.298, 0.9738, 0.7365], ["Pr", "2i", 0.2983, 0.4185, 0.6228], ["Pr", "2i", 0.3107, 0.9197, 0.1441], ["Pr", "2i", 0.3524, 0.4701, 0.2605], ["Si", "2i", 0.1183, 0.7229, 0.3832], ["Si", "2i", 0.4779, 0.7941, 0.5287], ["Se", "2i", 0.0836, 0.6273, 0.8386], ["Se", "2i", 0.0869, 0.226, 0.8924], ["Se", "2i", 0.464, 0.2932, 0.0264], ["O", "2i", 0.0214, 0.9053, 0.3448], ["O", "2i", 0.0227, 0.0852, 0.8733], ["O", "2i", 0.0296, 0.6277, 0.3326], ["O", "2i", 0.0896, 0.6615, 0.5178], ["O", "2i", 0.0944, 0.8019, 0.7617], ["O", "2i", 0.0961, 0.3772, 0.2289], ["O", "2i", 0.143, 0.1614, 0.0221], ["O", "2i", 0.2456, 0.905, 0.526], ["O", "2i", 0.293, 0.5151, 0.78], ["O", "2i", 0.3224, 0.1947, 0.8112], ["O", "2i", 0.3542, 0.6904, 0.3185], ["O", "2i", 0.3626, 0.6732, 0.0881], ["O", "2i", 0.3778, 0.1703, 0.587], ["O", "2i", 0.4284, 0.1968, 0.3692], ["O", "2i", 0.4388, 0.692, 0.8711], ["O", "2i", 0.4537, 0.8987, 0.9499], ["O", "2i", 0.4916, 0.3879, 0.4418], ["F", "2i", 0.3468, 0.0482, 0.2565]], "relaxed_in": "r²SCAN", "starting_structure": "a calculated one from the Materials Project"}, "values": {"host_band_gap_eV": 5.58, "stable_charges": null, "transition_levels": [{"charges": "+3/+1", "above_valence_band_eV": null, "below_conduction_band_eV": null}, {"charges": "+1/-1", "above_valence_band_eV": null, "below_conduction_band_eV": null}, {"charges": "-1/-3", "above_valence_band_eV": 1.97, "below_conduction_band_eV": 3.61}]}, "ground_state": {"method": "r²SCAN", "program": "our DFT code", "energy_above_hull_meV_per_atom": 0, "magnetic_order_without_4f_moments": "none"}, "notes_on_the_results": {"notes": ["Charges from +3 to −3 were calculated, in a supercell of 112 atoms whose images lie 9.9 Å apart. There, at one mean-value k-point, away from Γ, VASP relaxed 68 defect structures with PBEsol, and then, with r²SCAN, the best at each charge that the defect held. A relaxation stops, often at its first step in the second functional, once it is predicted to gain under 4 meV more in the first or 8 meV in the second, and that gain is counted. One that runs out of steps may have up to 50 meV left. The size correction (after Kumagai and Oba) uses a static permittivity of 10.9 to 17.3 by axis. Of three sites it is on the one that is lowest at a charge of −3, by 0.25 and 0.98 eV in PBEsol. Its other charges were started only there, and on another site its levels may differ. Of the five sites that Pr has, only three were calculated.", "VASP then ran HSE06 on seven of the defect's structures and on the perfect cell, with the atoms held. Those are the states that were stable in r²SCAN or might become so, and the hybrid hasn't tested any other charge. The valence-band top is the perfect cell's highest level, moved by r²SCAN's step from its k-point to the true top, and the gap of 5.6 eV is HSE06's by our DFT code. The 4f electrons of Pr are held in the core, so any band edge, level or trapping that they would bring is left out.", "As the Fermi level rises through the gap, the defect's charge seems to go from +3 to +1, then −1, then −3. (+3/+1) isn't settled, and came out 0.03 eV above the valence-band top and 5.55 eV below the conduction-band bottom. It takes more than one electron at once, but there the charge +2 lies 0.07 eV higher, so near that a negative U isn't shown. (+1/−1) isn't settled: at a charge of 0, its hole might trap itself in so polar a crystal, and no distortion that would trap it was calculated. Whatever that state's energy, the charges +1 and −1 cross 0.88 eV above the valence-band top and 4.70 eV below the conduction-band bottom, so the acceptor level is at least that deep. The charge of +1 may not be stable at all, since the state at a charge of 0 may lie lower. (−1/−3) lies 1.97 eV above the valence-band top and 3.61 eV below the conduction-band bottom. It takes more than one electron at once (negative U), and there the charge −2 lies 0.46 eV higher.", "Counting from the valence-band top, the study from r²SCAN's energies, in the same gap, has (+3/+1) at 0.22 eV; (+1/−1) unsettled at 0.94 eV; (−1/−2) unsettled at 1.47 eV; (−2/−3) at 2.23 eV. That study's energy at a charge of −2 isn't plain r²SCAN's, whose self-interaction tends to spread a carrier. The trapped hole's energy is taken from its orbital, as calculated in the same structure without that carrier.", "At a charge of −3, its 8 nearest O (at first 2.45 to 2.58 Å away) move by up to 0.4 Å outwards. At a charge of −1, one O atom nearby moves 1.9 Å towards the site, and then has 1 Se at 1.61 Å. At a charge of +1, one O atom nearby moves 2.3 Å towards the site, and then has 1 Se at 1.61 Å, while one other O atom moves 1.2 Å, and two O have formed a bond of 1.44 Å. At a charge of +3, one O atom nearby moves 2.5 Å, into the empty site, and then has 1 O at 1.24 Å, while one other O atom moves 1.4 Å towards the site.", "At a charge of +2, HSE06 leaves a force of 1.6 eV/Å, net of any in the perfect cell, on an atom of a localised state that misses being stable by 0.07 eV, so that state might gain up to some tenths of an eV by relaxing. With self-interaction taken out, the study in r²SCAN traps a hole 2.23 eV from the valence-band top, at a charge of −2. Methods can differ by half an eV or more on such a carrier, even on one structure.", "At a charge of −1 or above, the vacancy's holes can bond the anions around it in many ways. So further starting structures brought those anions together, or moved one towards the empty site. The most promising new structures, if any, were also relaxed in r²SCAN, and count where it finds them clearly lower. A still lower one isn't ruled out. A real Pr ion may take a hole itself, and turn tetravalent, so a state or level that has holes on other atoms may not be real. That near the valence-band top, and at so high a charge, (+3/+1) may not lie in the gap at all, given the error of the correction for the cell's size.", "These further numbers aren't settled. By HSE06's own states, at +3, +2, +1, 0, −1, −2 and −3, (0/−1) lies 0.77 eV inside the valence band.", "HSE06 often makes so wide a gap too narrow, by a few tenths of an eV or, in the widest, by over 2 eV, so levels may lie further from one edge or both than is given, and one just inside the true gap may be missed."]}, "run_times": {"this_property": ["Our DFT code, r²SCAN single point (56 atoms, 18 k-points): 17 s on 16 vCPUs (AMD EPYC).", "Our DFT code, HSE06 single point with band energies (56 atoms, 8 k-points, bands at 5 k-points): 8.6 min on 32 vCPUs (AMD EPYC).", "Our DFT code, r²SCAN single point with band energies (56 atoms, 24 k-points, bands at 4 k-points): 16 s on 16 vCPUs (AMD EPYC).", "Our DFT code, r²SCAN DFPT Γ-point phonons, permittivity and Born charges with their ground state (56 atoms, 18 k-points, 32-point k-mesh for the field's response in a reduced basis): 3.9 h on 16 vCPUs (AMD EPYC).", "pydefect, finite-size charge corrections, 85 runs: 2 to 8 s each on 4 vCPUs (AMD EPYC), summing to 3.9 min.", "Its runs, timed or not, include those on the perfect crystal, and the semilocal search for the defect's structures."]}}